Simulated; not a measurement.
{"formula": "Pb2CrO5", "space_group": "C2/m", "property": "electric field gradients and quadrupole couplings", "method": {"name": "r²SCAN", "program": "dft", "known_error": "In our tests on 74 crystals, 83 quadrupole couplings of various elements lay typically 10% from the measured ones, and within 25% four times in five, though small ones can be far off."}, "notes": ["The gradients are for atoms at rest. Vzz is the tensor's principal value of largest size. A coupling is the size of eQVzz/h, for the isotope's tabulated quadrupole moment Q (Stone, IAEA, INDC(NDS)-0833, 2021). A site's number counts its element's sites in the structure's order.", "Spin–orbit coupling is left out, which can move the gradients at and beside Pb. In our tests it moved some heavy elements' by next to nothing, and Bi's in Bi₂Se₃ by over half.", "We haven't compared a gradient at Pb1 and Pb2 with measurement, so the known error doesn't cover it.", "The remaining notes are on the crystal's structure and ground state.", "The gap in r²SCAN is typically 20 to 30% too narrow, by our tests."], "values": {"sites": {"Pb1": {"Vzz_1e21_V_per_m2": -45.6, "asymmetry": 0.73}, "Pb2": {"Vzz_1e21_V_per_m2": -39.4, "asymmetry": 0.66}, "Cr": {"Vzz_1e21_V_per_m2": -1.19, "asymmetry": 0.41, "isotope": "53Cr", "quadrupole_coupling_size_MHz": 4.32, "highest_NQR_line_MHz": 2.22}, "O1": {"Vzz_1e21_V_per_m2": 0.75, "asymmetry": 0.41, "Vzz_axis": "at 39° to its shortest bond (to Pb)", "isotope": "17O", "quadrupole_coupling_size_MHz": 0.463, "highest_NQR_line_MHz": 0.135}, "O2": {"Vzz_1e21_V_per_m2": 4.09, "asymmetry": 0.15, "Vzz_axis": "towards a neighbouring Cr", "isotope": "17O", "quadrupole_coupling_size_MHz": 2.53, "highest_NQR_line_MHz": 0.756}, "O3": {"Vzz_1e21_V_per_m2": 3.33, "asymmetry": 0.02, "Vzz_axis": "at 13° to its shortest bond (to Cr)", "isotope": "17O", "quadrupole_coupling_size_MHz": 2.06, "highest_NQR_line_MHz": 0.618}, "O4": {"Vzz_1e21_V_per_m2": 3.03, "asymmetry": 0.27, "Vzz_axis": "towards a neighbouring Cr", "isotope": "17O", "quadrupole_coupling_size_MHz": 1.87, "highest_NQR_line_MHz": 0.554}}}, "structure": {"cell": {"a": 13.994, "b": 5.705, "c": 7.16, "beta": 114.59}, "sites": [["Pb", "4i", 0.0197, 0, 0.2656], ["Pb", "4i", 0.3576, 0, 0.8897], ["Cr", "4i", 0.3298, 0, 0.3394], ["O", "4g", 0, 0.2478, 0], ["O", "4i", 0.2044, 0, 0.2944], ["O", "4i", 0.403, 0, 0.5897], ["O", "8j", 0.1458, 0.2681, 0.7692]], "relaxed_in": "r²SCAN", "starting_structure": "a measured one from the Crystallography Open Database"}, "ground_state": {"method": "r²SCAN", "program": "dft", "energy_above_hull_meV_per_atom": 0, "magnetic_order": "none"}, "notes_on_the_results": {"notes": ["By Löwdin's projections, O2's p orbital along the axis of Vzz holds 1.50 electrons, and the two across it 1.64 each on average; O3's p orbital along the axis of Vzz holds 1.51 electrons, and the two across it 1.63 each on average; O4's p orbital along the axis of Vzz holds 1.51 electrons, and the two across it 1.61 each on average. These counts move charge from anions to cations, so they compare only between sites with like neighbours, and to about 0.03 electron. In our tests an imbalance of under 0.2 electron followed the gradient poorly."]}, "run_times": {"this_property": ["r²SCAN single point with electric field gradients (16 atoms, 160 k-points): 8 s on 16 vCPUs (AMD EPYC).", "r²SCAN single point (16 atoms, 160 k-points): 12 s on 16 vCPUs (AMD EPYC).", "Together these used 5.3 vCPU-minutes."]}}